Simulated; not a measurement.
{"formula": "Ti2VMo", "space_group": "F-43m", "property": "optical response and colour of a metal", "method": {"name": "r²SCAN", "program": "dft", "known_error": "In our tests on 21 metals, its reflectance near 633 nm missed the measured one by 4 percentage points in the median, but by 19 to 28 in copper, TiN and AuAl₂, and in an earlier test by 38 in VN."}, "notes": ["The spectrum is that of independent particles, without local fields or spin–orbit coupling. The free electrons' damping isn't calculated, but taken as 0.1 eV. The transitions between bands are smeared by 0.1 eV, and their lifetimes, which would smooth peaks and dips, are left out.", "A reflectance is a flat surface's at normal incidence, and the colour is that of its mirror reflection in daylight. They and ε are means over polarisations. The film is free-standing and has that mean ε, and the sunlight is AM1.5G. The sphere is far smaller than the wavelength, and a value for a range is a mean over photon energy.", "These are the figures of the magnetic order that is given, and can change much with that order. The plasma energy and colour can be far off if the moments are false.", "The lowest plasmon is taken as the first energy at which ε₁ rises through zero with an ε₂ under 2, or under 5 if that zero is sharp. The strongest peak of energy loss can lie far higher. Over 8 eV ε₁ often grazes zero, so the plasmon can be many eV wide, and another zero could have counted. Its energy hasn't been tested against measurement.", "The remaining notes are on the crystal's structure and ground state.", "r²SCAN can give a metal moments that are too large, or that the real one lacks, and can choose the wrong order."], "structure": {"cell": {"a": 6.318}, "sites": [["Ti", "4a", 0, 0, 0], ["Ti", "4c", 0.25, 0.25, 0.25], ["V", "4b", 0.5, 0.5, 0.5], ["Mo", "4d", 0.75, 0.75, 0.75]], "relaxed_in": "r²SCAN", "starting_structure": "a calculated one from the Open Quantum Materials Database"}, "values": {"unscreened_plasma_energy_of_free_electrons_eV": 5.79, "lowest_plasmon_eV": 9.99, "interband_onset_eV": null, "reflectance_percent": {"450 nm": 51, "550 nm": 55, "633 nm": 58, "650 nm": 59}, "permittivity_at_633_nm": {"ε1": -2.8, "ε2": 22}, "interband_ε2": {"0.5 eV": 38, "0.75 eV": 21, "1 eV": 32, "1.25 eV": 32, "1.5 eV": 32, "2 eV": 21, "3 eV": 17, "5 eV": 10}, "plasmonic_quality_−ε1/ε2_at_633_nm": 0.12, "colour_CIELAB": {"L*": 79, "a*": 0, "b*": 3, "C*": 3}, "sunlight_absorbed_by_an_opaque_piece_percent": 39, "daylight_through_a_10_nm_film_percent": 21, "absorption_of_a_small_sphere_in_water_um2_per_um3": {"400 to 700 nm": 13, "700 to 1350 nm": 4.4}, "mean_interband_ε2_from_800_to_2500_nm": 30}, "ground_state": {"method": "r²SCAN", "program": "dft", "energy_above_hull_meV_per_atom": 62, "magnetic_order": "ferrimagnetic"}, "notes_on_the_results": {"notes": ["The mean ε₁ first rises through zero at 2.73 eV, but with an ε₂ of 18 that is too damped to count as a plasmon. The lowest zero that is sharp, or has little loss, is the plasmon at 9.99 eV.", "Up to 8 eV, the mean ε₂ of the transitions between bands has local peaks of 33 at 1.2 eV, 25 at 3.8 eV and 4.5 at 7.4 eV. It is already over 1 at 0.3 eV, the lowest energy that is looked at, so no onset is given. A clear window, in which it stays under 1 just above the plasmon, is looked for only where the plasmon lies under 5 eV.", "Between 0.5 and 5 eV, a small sphere of it in water absorbs with its most prominent peak at 3.32 eV, where its cross-section for each volume is 19 μm² per μm³ and ε is 2.5 + 17i. By 5 eV that cross-section has risen further, to 37. The sphere's plasmon needs ε₁ near −3.5 and a small ε₂."]}, "run_times": {"this_property": ["r²SCAN single point with independent-particle optics (4 atoms, 15×15×15 k-mesh, 68 bands, k·p interpolation between the k-points, spin-polarised): 89 s on 4 vCPUs (AMD EPYC)."]}}